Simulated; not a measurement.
{"property": "binding energies and charge levels of a defect pair", "host": "β-Ga₂O₃", "formula": "Ga2O3", "space_group": "C2/m", "defect": "Ge on a site of Ga next to In on a site of Ga", "symbol": "Ge_Ga–In_Ga", "method": "The defects' values and the gaps are calculated by DFT, and not measured. The main ones are the hybrid HSE06's, with PBE0's and r²SCAN's beside them where those were obtained. The program is the DFT code, a plane-wave PAW code, at 420 eV, with one mean-value k-point in each supercell. In every functional the cell is held at r²SCAN's lattice, and the host's sites and the distances between them are r²SCAN's. At each charge r²SCAN relaxed many starts in the small cell (sites, bonds made or broken, spins and random moves), and the best of those in the main cell. HSE06 then relaxed the best few at the charges that might be stable, with further starts where a carrier might settle on one atom. PBE0, whose gap is wider, relaxed HSE06's lowest states again. Charged cells have Kumagai and Oba's correction (Phys. Rev. B 89, 195205), by our own code, with the static permittivity. Band edges are the perfect crystal's in the same functional, a hybrid's from a coarse mesh plus r²SCAN's change to a fine one, and they aren't shifted to the measured gap. As a check of the size, r²SCAN's lowest structures were relaxed again in the large cell. There is no spin–orbit coupling, dispersion term or vibrational energy. Each run's spin is collinear and fixed. Open shells with no net spin were tried only on dangling bonds in a covalent crystal, or where some moments had turned over by themselves. Holes on separate anions were mostly tried only with parallel spins, so their net spin is undecided.", "known_error": "Against 60 measured levels of pairs, most of them in Si and none a deep one in an oxide, this method's HSE06 missed by 0.09 eV on average and by at most 0.42, so close levels or spins may be in the wrong order, and 14 of the 60 came out metastable or at or beyond a band's edge. Against 18 measured binding energies HSE06 missed by 0.21 eV on average and by at most 0.74, nearly always binding too strongly. Other functionals' values weren't checked against measurements. Levels in wide-gap oxides and nitrides are probably less sure, since they move with the share of exact exchange. The large cell moved about 95% of r²SCAN's levels and bindings by 0.09 eV or less, though it tends to move a layered host's further. Searching 61 defects again, with three times the random moves, found a lower state in HSE06 for 5 of them, by 0.2 to 0.5 eV, and at 7 of 183 stable charges.", "definitions": "The two parts are nearest neighbours of their kinds of site, and an interstitial lies beside its partner or on an atom beside it. A binding energy is the separate parts' energy less the pair's, so it's positive where they attract. At a fixed charge the parts share it in the cheapest way that their counted states allow, which may leave a hole (h⁺) or an electron (e⁻) to the crystal. At a given Fermi level each has its own stable charge, and electrons come and go at that level. A neutral defect is the lowest of its neutral state and its charged ones with their carriers given to the crystal, at the band's edge or self-trapped. Each charge has the lowest sites, shape and spin that were found for it, so a level may join states on unlike sites. Levels are thermodynamic. Stable charges, structures and unlabelled values are HSE06's. A level at or just beyond an edge is of a localised state, and may lie inside the real gap, above all where HSE06's is too narrow. Another functional's values are for the same charges, from its own valence band, and may lie outside its own gap. They're left out where no such state was obtained in it, or its lowest isn't counted. A state isn't counted if a carrier has over 30% of its weight spread on the far half of the atoms, so shallow, hydrogen-like levels are missing, and such a donor or acceptor shows as charged across the gap. Nor is one in which the host breaks down at an extreme charge, by joining its anions with more holes than the parts bring or by further atoms leaving their sites, though most that have a milder charge's shape do count, as do most pairs with v_O at +2. Such states weren't searched in full. A state's energy is its cell's less the perfect cell's, with its electrons exchanged at the valence band's top and no reservoir for its atoms. Its nearest atoms are in Å from its middle. An atom's moment is the spin in its share of the cell, which can be a neighbour's dangling bond's. A small v is a vacancy.", "band_gap_eV": {"HSE06": 4.18, "PBE0": 4.9, "r2SCAN": 3.03}, "binding_energies": {"at_fixed_charge": [{"reaction": "Ge_Ga(+1) + In_Ga(0) → Ge_Ga–In_Ga(+1)", "binding_eV": {"HSE06": 0.03, "PBE0": 0.03, "r2SCAN": 0.03, "r2SCAN_in_the_large_cell": 0.03}}], "by_fermi_level_in_HSE06": [{"fermi_level": "the host's own trapped hole's", "reaction": "Ge_Ga(+1) + In_Ga(0) → Ge_Ga–In_Ga(+1)", "binding_eV": {"HSE06": 0.03}}, {"fermi_level": "mid-gap", "reaction": "Ge_Ga(+1) + In_Ga(0) → Ge_Ga–In_Ga(+1)", "binding_eV": {"HSE06": 0.03}}, {"fermi_level": "the conduction band's bottom", "reaction": "Ge_Ga(+1) + In_Ga(0) → Ge_Ga–In_Ga(+1)", "binding_eV": {"HSE06": 0.03}}], "between_neutral_defects_in_HSE06": {"binding_eV": {"HSE06": 0.03}, "with_their_carriers_in_the_crystal": ["Ge_Ga–In_Ga(+1)", "Ge_Ga(+1)"]}, "further_apart_in_r2SCAN": {"charge": 1, "about": "Some pairings beyond nearest neighbours, on the nearest pair's kinds of site, each relaxed once at its spin, with no search. A negative energy means that it's bound more strongly.", "pairings": [{"sites_apart_Å": 4.47, "energy_above_the_nearest_pair_eV": {"r2SCAN": 0.01}}]}}, "stable_charges_in_HSE06": [1], "charge_transition_levels": [], "parts_alone": {"Ge_Ga": {"stable_charges_in_HSE06": [1], "charge_transition_levels": []}, "In_Ga": {"stable_charges_in_HSE06": [0], "charge_transition_levels": []}}, "states": [{"method": "HSE06", "charge": 1, "stable_for_fermi_levels_eV": [0.0, 4.18], "net_spin_μB": 0, "structure": "One Ge lies on a 4-fold site of Ga, with 4 O at 1.75 to 1.77 Å. One In lies on a 6-fold site of Ga, with 6 O at 2.08 to 2.19 Å. Those two atoms are 3.42 Å apart.", "energy_eV": {"HSE06": -2331.686}, "of_which_Kumagai_Oba_correction_eV": 0.224, "nearest_atoms": ["Ge -1.49 0.77 -0.32", "In 1.49 -0.77 0.32", "O -1.91 0.76 -2.02", "O -0.61 -0.72 -0.06", "O -0.51 2.20 -0.03", "O -2.73 0.77 0.95", "O 1.84 -2.43 -0.89", "O 1.84 0.89 -0.89", "O 3.49 -0.77 1.08", "O 1.33 -2.37 1.78", "O 1.33 0.84 1.78"], "next_state_found": {"method": "HSE06", "higher_by_eV": {"HSE06": 0.14}, "net_spin_μB": 0, "structure": "One Ge lies on a 6-fold site of Ga, with 6 O at 1.86 to 1.97 Å. One In lies on a 6-fold site of Ga, with 6 O at 2.06 to 2.23 Å. Those two atoms are 3.12 Å apart."}}, {"method": "HSE06", "charge": -1, "stable_for_fermi_levels_eV": null, "net_spin_μB": 0, "structure": "One Ge lies 0.42 Å from a 4-fold site of Ga, with 4 O at 1.89 to 2.08 Å. One In lies on a 6-fold site of Ga, with 6 O at 2.09 to 2.21 Å. Those two atoms are 3.58 Å apart.", "energy_eV": {"HSE06": -2322.257}, "of_which_Kumagai_Oba_correction_eV": 0.058}], "search": {"charges_tried": [-1, 0, 1], "r2SCAN_relaxations_in_the_small_cell": 212, "r2SCAN_relaxations_in_the_main_cell": 13, "HSE06_relaxations": 3}, "host_crystal": {"lattice": "relaxed in r²SCAN", "primitive_cell_Å": ["0.0000 3.0389 0.0000", "-1.3883 0.0000 5.6397", "6.1273 -1.5195 0.0024"], "atoms_Å": ["Ga 0.7000 0.0000 1.6630", "Ga 4.0390 1.5195 3.9792", "Ga 3.9246 0.0000 1.0480", "Ga 0.8144 1.5195 4.5941", "O 1.1667 0.0000 3.4363", "O 3.5723 1.5195 2.2059", "O 2.0360 0.0000 0.3591", "O 2.7030 1.5195 5.2830", "O 5.0319 0.0000 4.2674", "O -0.2929 1.5195 1.3748"], "static_permittivity_in_r2SCAN_xx_yy_zz": [10.2, 10.4, 12.2], "supercells": {"small": {"atoms": 80, "nearest_image_Å": 9.5}, "main": {"atoms": 170, "nearest_image_Å": 12.6, "matrix": [[-2, -2, -1], [-4, 1, 0], [1, -1, -2]], "k_point": [0.23, -0.188, -0.083]}, "large": {"atoms": 340, "nearest_image_Å": 16.3}}}, "notes_on_the_results": {"notes_with_values_in_HSE06_unless_they_name_another_method": ["In HSE06 the host traps a hole by itself, 0.24 eV from the band's edge, so a further one that a defect holds no more than 0.05 eV deeper isn't counted."]}, "run_times": ["search of many r²SCAN relaxations, four at a time, in the small cell, 6 runs (80 atoms): 779 to 1,358 s each on 16 vCPUs (AMD EPYC).", "r²SCAN relaxation, in the main cell, 15 runs: 52 to 258 s each on 8 vCPUs (AMD EPYC).", "HSE06 band edges, in the primitive cell (10 atoms): 16 s on 32 vCPUs (AMD EPYC).", "r²SCAN band edges, in the primitive cell, 2 runs (10 atoms): 4 to 44 s each on 32 vCPUs (AMD EPYC).", "HSE06 relaxation, in the main cell, 4 runs: 7 to 8 s each on one H100.", "r²SCAN relaxation, in the large cell: 58 s on 32 vCPUs (AMD EPYC).", "r²SCAN relaxation, in the large cell: 6 s on one H100.", "PBE0 relaxation, in the main cell, 2 runs: 6 to 7 s each on one H100.", "PBE0 band edges, in the primitive cell (10 atoms): 13 s on 32 vCPUs (AMD EPYC)."]}